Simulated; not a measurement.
{"formula": "Cs3Hg2Br5Cl2", "space_group": "I4/mmm", "property": "relaxed structure and formation energy", "method": {"name": "r²SCAN+rVV10", "program": "dft"}, "notes": ["A learned potential took the relaxation's first steps, and DFT finished it. No distortion of lower symmetry was looked for, except any that an order of spins or orbitals brings, so the crystal may be unstable against one.", "The values with spin–orbit coupling rest on a further run, with no atom moved. All the others leave it out.", "The hull is built from a list of measured and predicted phases of these elements, in the same method. Most of those were relaxed by a learned potential and then loosely by DFT, which in a few left the potential's cell as it was.", "A label such as Cs1 counts that element's sites, in the structure's order.", "The formation energy is relative to bcc Cs, solid Hg, solid Br₂ and Cl₂ molecules.", "Our list of phases has no other structure of this formula, so none was compared."], "caution": "Some of these results are doubtful; see the notes after them.", "structure": {"cell": {"a": 5.552, "c": 27.816}, "sites": [["Cs", "2a", 0, 0, 0], ["Cs", "4e", 0, 0, 0.1823], ["Hg", "4e", 0, 0, 0.3982], ["Br", "2b", 0, 0, 0.5], ["Br", "8g", 0, 0.5, 0.0954], ["Cl", "4e", 0, 0, 0.3045]], "relaxed_in": "r²SCAN+rVV10", "before_relaxation": {"source": "a calculated one from the Alexandria database", "space_group": "I4/mmm", "cell": {"a": 5.702, "c": 28.283}, "sites": [["Cs", "2a", 0, 0, 0], ["Cs", "4e", 0, 0, 0.1825], ["Hg", "4e", 0, 0, 0.3983], ["Br", "2b", 0, 0, 0.5], ["Br", "8g", 0, 0.5, 0.0965], ["Cl", "4e", 0, 0, 0.3049]]}}, "values": {"formation_energy_eV_per_atom": -1.403, "energy_above_hull_meV_per_atom": 28, "cohesive_energy_eV_per_atom": 2.56, "band_gap_eV": 0.22, "gap_is_direct": false, "least_direct_gap_eV": 1.24, "density_g_per_cm3": 4.92, "volume_Å3_per_atom": 35.72, "magnetic_order": "none", "formation_energy_with_spin_orbit_eV_per_atom": -1.399, "band_gap_with_spin_orbit_eV": 0.17, "least_direct_gap_with_spin_orbit_eV": 1.07, "dimensions_of_bonding": 3, "is_polar": false, "nearest_neighbours_Å": {"Hg–Cl": 2.61, "Hg–Br": 2.78, "Cs–Cl": 3.4, "Cs–Br": 3.68}, "neighbours": {"Cs1": "12 Br (8 at 3.84 and 4 at 3.93 Å) [CsBr₁₂ cuboctahedron]", "Cs2": "5 Cl (1 at 3.40 and 4 at 3.94 Å) and 4 Br at 3.68 Å", "Hg": "1 Cl at 2.61 Å and 5 Br (4 at 2.78 and 1 at 2.83 Å) [HgClBr₅ octahedron, angles 86 to 94°]", "Br1": "2 Hg at 2.83 Å (180° apart) and 4 Cs at 3.93 Å", "Br2": "2 Hg at 2.78 Å (173° apart) and 4 Cs (2 at 3.68 and 2 at 3.84 Å)", "Cl": "1 Hg at 2.61 Å and 5 Cs (1 at 3.40 and 4 at 3.94 Å)"}, "lowest_mixture_of_other_formulas": [{"formula": "Cs2HgBr2Cl2", "space_group": "I4/mmm", "share_of_atoms": 0.583, "formation_energy_eV_per_atom": -1.606, "structure_is_from": "Alexandria"}, {"formula": "CsHgBr3", "space_group": "C2/c", "share_of_atoms": 0.417, "formation_energy_eV_per_atom": -1.186, "structure_is_from": "the Materials Project"}], "energy_above_that_mixture_meV_per_atom": 28}, "notes_on_the_results": {"notes": ["With a gap as narrow as this crystal's, r²SCAN+rVV10 can put the wrong valley lowest, as it does in Ge.", "Through its 5 Br and 1 Cl, Hg shares corners with 5 Hg (Hg–Br–Hg 173 to 180°). That count leaves out Cs.", "No moments survive from a start with parallel spins.", "The band gap is indirect, from the zone-boundary point k = (0.5, 0.5, 0.5) to Γ. The least direct gap lies at Γ. Here k is in the reciprocal axes of the conventional cell.", "In r²SCAN+rVV10, a gap as narrow as this crystal's is often half the real one, or less."], "on_the_method": {"known_error": "On compounds with a large volume per atom in our tests, it missed measured formation enthalpies by 0.06 eV per atom and volumes by 1.7% on average. Its competing phases and elements may have used any of our builds. Put on one zero, their energies agreed within 0.13 meV per atom in nine of ten, but about one magnetic run in fifty ended in another state."}}, "run_times": {"relaxation_and_ground_state": ["The learned potential PET-MAD, first guess at the structure, which DFT may not use (12 atoms): 8 s on 4 vCPUs (AMD EPYC).", "r²SCAN+rVV10 single point, 3 runs (12 atoms): from 6 s (25 k-points) to 13 s (200 k-points) on 4 vCPUs, summing to 31 s.", "r²SCAN+rVV10 relaxation, 2 runs (12 atoms): 8 s (100 k-points, 2 steps) and 9 s (75 k-points, 8 steps) on 16 vCPUs (Intel Xeon).", "r²SCAN+rVV10 single point with band energies (12 atoms, 64 k-points, bands at 46 k-points): 10 s on 16 vCPUs (Intel Xeon).", "r²SCAN+rVV10 single point with band energies (12 atoms, 64 k-points, bands at 16 k-points): 9 s on 4 vCPUs (AMD EPYC).", "r²SCAN+rVV10+SOC single point with band energies (12 atoms, 25 k-points, bands at 9 k-points): 11 s on 16 vCPUs (Intel Xeon).", "Together these used 13 vCPU-minutes."]}}